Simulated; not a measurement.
{"material": "amorphous Si₇₅Ba₁₅Al₁₀ oxynitride with 16% N", "nominal_atomic_percent": {"Al": 3.75, "Ba": 5.62, "N": 10.0, "O": 52.5, "Si": 28.12}, "how_its_cells_were_made": "The learned potential PET-MAD-S 1.6 cooled 6 melts of about 99 atoms (starting temperature 3800 to 4300 K) at 83 to 96 K/ps, with its pressure corrected to DFT's, to 45% of their starting temperature, and then to 300 K in a few ps. VASP, in r²SCAN+rVV10 without spin, then relaxed each glass's atoms and volume at 0 K. Springs kept the hot anions from pairing. So fast a quench leaves more disorder than a real glass has, and the composition may really crystallise or unmix.", "cell": "Number 4 of 6. One cell's values scatter about the glass's.", "atoms_in_the_cell": {"Al": 4, "Ba": 5, "N": 10, "O": 52, "Si": 28}, "structure": {"method": "A learned potential's quench, last relaxed in r²SCAN+rVV10 by our DFT code.", "cubic_cell_side_angstrom": 11.159, "positions_angstrom": {"Al": [[6.89, 7.29, 5.66], [5.36, 7.65, 3.03], [0.66, 7.66, 6.94], [10.33, 8.37, 10.04]], "Ba": [[6.93, 8.45, 10.65], [7.32, 2.07, 4.7], [7.54, 4.61, 0.17], [11.0, 9.58, 1.83], [8.21, 0.67, 0.38]], "N": [[2.68, 6.89, 1.37], [1.01, 7.71, 3.52], [0.18, 7.27, 8.64], [6.0, 0.38, 6.37], [9.31, 2.41, 9.84], [3.97, 2.55, 7.7], [0.77, 2.68, 0.21], [3.87, 9.44, 6.04], [3.69, 2.28, 10.57], [2.41, 7.08, 6.44]], "O": [[8.05, 4.17, 8.22], [9.57, 7.22, 3.36], [9.53, 10.07, 6.79], [10.59, 7.37, 5.78], [2.33, 5.28, 3.5], [9.77, 3.37, 1.05], [2.47, 0.47, 6.47], [1.26, 4.91, 7.77], [7.4, 8.6, 6.62], [3.79, 4.34, 1.02], [1.02, 9.47, 6.56], [4.41, 0.2, 4.15], [6.94, 7.2, 3.83], [8.06, 1.69, 7.43], [11.1, 7.35, 0.26], [6.03, 2.77, 0.91], [6.97, 0.38, 2.82], [5.43, 3.92, 9.56], [10.99, 5.28, 4.23], [5.99, 1.35, 9.1], [5.18, 6.26, 2.05], [1.37, 2.61, 8.91], [1.86, 0.48, 10.37], [2.58, 9.95, 8.52], [8.16, 9.23, 2.79], [0.54, 3.11, 2.99], [6.05, 9.53, 4.47], [6.25, 6.0, 8.43], [1.35, 2.82, 6.18], [10.61, 4.73, 9.81], [0.04, 0.58, 5.59], [4.85, 6.26, 10.67], [4.52, 2.67, 4.83], [5.71, 9.09, 2.04], [3.45, 4.61, 6.06], [9.18, 9.33, 0.01], [8.92, 8.35, 8.82], [7.49, 10.49, 8.48], [10.43, 0.97, 1.95], [3.87, 2.03, 2.24], [2.17, 1.47, 4.1], [0.27, 0.09, 8.24], [6.01, 3.95, 6.52], [0.53, 5.27, 1.62], [3.73, 7.61, 3.91], [1.7, 5.69, 10.39], [7.71, 5.86, 6.18], [10.32, 3.13, 7.41], [3.62, 5.67, 8.46], [5.17, 7.04, 5.9], [7.84, 6.9, 1.34], [0.49, 9.54, 10.22]], "Si": [[4.06, 5.92, 0.97], [2.6, 10.09, 6.92], [3.77, 7.76, 5.66], [10.88, 6.93, 4.28], [1.99, 2.08, 10.35], [4.43, 2.83, 0.91], [11.03, 2.41, 1.69], [7.01, 5.0, 7.3], [2.76, 5.58, 7.11], [0.76, 3.27, 7.6], [1.29, 10.56, 9.36], [8.95, 2.8, 8.28], [8.17, 7.57, 2.73], [6.7, 9.99, 3.01], [0.56, 5.8, 9.23], [4.71, 2.45, 9.15], [1.49, 1.35, 5.53], [6.77, 0.67, 7.81], [5.11, 10.54, 5.4], [10.47, 3.3, 10.65], [4.45, 3.34, 6.37], [3.76, 1.63, 3.79], [0.84, 4.7, 3.11], [8.36, 9.3, 7.67], [2.37, 6.9, 3.11], [4.96, 5.44, 9.26], [10.99, 10.66, 6.8], [1.17, 6.38, 0.63]]}}, "density": {"method": "The volume that VASP's r²SCAN+rVV10 gave after the learned potential's quench.", "known_error": "It was 4% from the measured density (root mean square) in 45 oxide glasses and dense films.", "g_per_cm3": 3.05}, "thermal_conductivity": {"method": "Calculated by the harmonic theory of Allen and Feldman, in r²SCAN+rVV10 without spin, by our plane-wave PAW DFT code. That relaxed the cell's atoms again at its volume, to 0.003 eV/Å, and found its force constants by perturbation theory, at 500 eV and Γ. They were interpolated to 4×4×4 wavevectors, with the long-ranged forces of the Born charges. A mode's diffusivity sums its couplings to the others by the heat flux, and we gave that sum's delta function a Gaussian's standard deviation of 1.5 meV, which is four spacings of the lower half of the modes. The modes have Bose–Einstein statistics, and the structure is frozen at every temperature. Anharmonicity, the long free paths of sound waves, any electrons' heat and a film's interfaces are left out.", "known_error": "It usually reads low, and it failed its check on films. For about 55 bulk oxide glasses at room temperature, it gave a median 0.8 of the measured value, and 0.65 to 1.1 for eight in ten. About a quarter of those were measured as diffusivities, which we multiplied by our own heat capacities. For 19 oxide and nitride films the median was 0.8 too, but that range was 0.5 to 1.6, and it predicted the changes between one laboratory's films no better than assuming none. In–Zn and In–Ga–Zn oxides read 0.45 to 0.75, and no oxide of Hf or Zr could be checked. Other temperatures are nearly unchecked, and the cold values can be much lower still, as Si₃N₄'s was at 100 K.", "at_300_k_w_per_m_k": 0.781, "along_x_y_and_z_at_300_k_w_per_m_k": [0.843, 0.765, 0.735], "by_temperature_w_per_m_k": {"100 K": 0.354, "150 K": 0.516, "200 K": 0.633, "250 K": 0.718, "300 K": 0.781, "400 K": 0.867, "500 K": 0.919, "600 K": 0.953}}, "dielectric_response": {"method": "Perturbation theory in r²SCAN+rVV10 by our DFT code, on a shifted 2×2×2 mesh, with the ions' part from the harmonic modes at Γ. One soft mode can dominate that part in a cell.", "known_error": "These weren't themselves checked against measurements. In 356 oxide cells both constants were a median 2% above those of a method in VASP, whose static constant erred by about 25% against measured oxides. That one was 1.6 to 1.8 times too high for five of nine films with much La or Zr, and only 0.4 to 0.6 of the four highest measured constants, those of Nb₂O₅, SrTa₂O₆, LaLuO₃ and a bismuth borate.", "electronic_dielectric_constant": 2.66, "static_dielectric_constant": 6.83, "mean_born_charges_e": {"Al": 2.79, "Ba": 2.58, "N": -2.05, "O": -1.76, "Si": 3.14}}, "run_times": ["r²SCAN+rVV10 relaxation, perturbation theory with a field and Allen–Feldman sums in our DFT code (99 atoms): 399 s on 16 vCPUs (AMD EPYC)."]}